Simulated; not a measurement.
{"formula": "Rb3Bi2UTe6", "space_group": "C2/m", "property": "magnetic ground state among collinear orders", "method": {"name": "r²SCAN+rVV10", "program": "dft", "known_error": "On compounds of Ce, Yb and the actinides in our tests, it told rightly whether a magnet has a net moment or is an antiferromagnet in 29 of 41, and gave moments to 30 of 43 that have no magnetic order. Its competing phases and elements may have used any of our builds. Put on one zero, their energies agreed within 0.13 meV per atom in nine of ten, but about one magnetic run in fifty ended in another state."}, "notes": ["The moments are spins alone, and a site's is that within a sphere whose radius is about 0.4 of its atom's shortest bond.", "The values with spin–orbit coupling rest on a further run, with no atom moved and the spins started along c. All the others leave it out. A small change in an actinide's spin doesn't show that the coupling matters little.", "A partly filled 5f shell has several states in r²SCAN, and a calculation can end in one that is up to 0.1 eV per atom above the lowest, with another gap and another ranking of the magnetic orders.", "The moments on uranium are the spins alone, without the orbital moment, which opposes the spin and is usually as large or larger. The real moments on uranium, and their order, may be quite different, or they may vanish.", "The fillings of the 5f orbitals in these states weren't compared, so some of the difference between them may not be a coupling of the spins.", "With moments on an open 5f shell, the gap in r²SCAN+rVV10 was typically one to two thirds of HSE06's in our tests, both without spin–orbit coupling, which may narrow them.", "With spin–orbit coupling a gap in r²SCAN+rVV10 is usually too narrow, so it needn't be nearer the real one than the gap without."], "caution": "Some of these results are doubtful; see the notes after them.", "structure": {"cell": {"a": 7.967, "b": 13.799, "c": 8.847, "beta": 107.47}, "sites": [["Rb", "2a", 0, 0, 0], ["Rb", "4g", 0, 0.3334, 0], ["Bi", "4h", 0, 0.1667, 0.5], ["U", "2d", 0, 0.5, 0.5], ["Te", "4i", 0.2326, 0, 0.7056], ["Te", "8j", 0.2365, 0.332, 0.7057]], "relaxed_in": "r²SCAN+rVV10", "starting_structure": "a calculated one from the Alexandria database"}, "values": {"magnetic_order": "antiferromagnetic", "kind_of_order_is_decided_in_this_method": true, "net_moment_μB_per_formula_unit": 0.0, "site_moments_μB": {"U": [2.82, -2.82]}, "with_spin_orbit": {"sizes_of_spin_moments_μB": {"U": 2.64}}, "without_it_on_the_same_k_points": {"sizes_of_spin_moments_μB": {"U": 2.82}}, "list_of_orders": [{"order": "the ground state's order (spins opposed in 2/3 of the U–U pairs at 7.94 Å and all at 8.88 Å)", "energy_meV_per_magnetic_atom": -26}, {"order": "spins opposed in 2/3 of the U–U pairs at 7.94 Å and none at 8.88 Å", "energy_meV_per_magnetic_atom": -26}, {"order": "parallel spins", "energy_meV_per_magnetic_atom": 0}, {"order": "spins opposed in none of the U–U pairs at 7.94 Å and all at 8.88 Å", "energy_meV_per_magnetic_atom": 0.2}]}, "ground_state": {"method": "r²SCAN+rVV10", "program": "dft", "energy_above_hull_meV_per_atom": 1}, "notes_on_the_results": {"notes": ["By their coarse meshes of k-points, the list's energies can be several meV off.", "Spins are opposed in 2/3 of the U–U pairs at 7.97 Å and in all at 8.85 Å. The spins form alternating (1 1 −1) layers, 6.1 Å apart. With its spins parallel, the net moment is 3.00 μB per formula unit, which counts the spin outside the spheres too.", "This is the lowest state found from seven collinear starts. The list's distances and energies, per U, are from rougher runs with fewer k-points, on the structure relaxed from parallel spins. With the two compared states relaxed and with the full k-points, this state lies 29 meV per U below parallel spins. The list leaves out further states, from −0.4 up."]}}